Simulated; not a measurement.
{"formula": "Cs3PtH5", "space_group": "P4/mbm", "property": "Seebeck coefficient against doping and temperature", "of": {"carriers": "electrons"}, "method": {"name": "Boltzmann equation at a constant relaxation time, on HSE06's bands with spin–orbit coupling, as our own script fitted them to its levels and r²SCAN's", "program": "The DFT code and BoltzTraP2 26.3.1", "known_error": "In our only tests with gaps over 1 eV in r²SCAN, on three oxides and TiCoSb, whose gaps reach 2.2 eV, it fell short of all 14 measured coefficients, typically by a third. Our checks add no k-points between the lines that a note describes, so a value can occasionally be off by several times what they show, above all where many bands cross near an edge, as in a supercell."}, "notes": ["Each mass is that of one parabolic band with as many electrons and the same conductivity or Seebeck coefficient.", "The values without an axis are for grains of all orientations side by side.", "While one sign of carrier conducts, the coefficient depends on how the relaxation time changes with energy, and not on its length. The second set of values has scattering in proportion to the density of states, which in doped crystals missed measurements by more, nearly always falling short, and sometimes had the wrong sign.", "The highest power factor is sought among the dopings of 10¹⁷ to 10²¹ per cm³ that give the coefficient the carriers' own sign, and leave the Fermi level within 0.5 eV of the gap.", "Doping only moves the Fermi level in the static crystal's bands, which is crude at 10²¹ per cm³. Phonon drag and polarons are left out, and whether the crystal can be so doped or so heated isn't calculated.", "The remaining notes are on the crystal's structure and ground state.", "The gap in r²SCAN is typically 20 to 30% too narrow, by our tests."], "structure": {"cell": {"a": 8.142, "c": 6.247}, "sites": [["Cs", "2a", 0, 0, 0], ["Cs", "4h", 0.1842, 0.6842, 0.5], ["Pt", "2d", 0, 0.5, 0], ["H", "2b", 0, 0, 0.5], ["H", "8k", 0.3974, 0.8974, 0.1844]], "relaxed_in": "r²SCAN", "starting_structure": "a calculated one from the Materials Project"}, "values": {"net_doping_per_cm3": [1e+18, 1e+19, 1e+20, 1e+21], "seebeck_coefficient_microvolt_per_K": {"300 K": [-546, -349, -162, -43], "600 K": [-632, -434, -241, -79], "900 K": [-680, -482, -285, -105]}, "seebeck_coefficient_with_scattering_by_density_of_states_microvolt_per_K": {"300 K": [-507, -310, -128, -17], "600 K": [-587, -389, -197, -46], "900 K": [-634, -435, -240, -71]}, "seebeck_coefficient_by_axis_microvolt_per_K": {"a": {"300 K": [-545, -348, -162, -39], "600 K": [-629, -431, -237, -72], "900 K": [-674, -476, -279, -97]}, "c": {"300 K": [-547, -350, -164, -48], "600 K": [-636, -438, -245, -86], "900 K": [-687, -489, -293, -114]}}, "conductivity_over_relaxation_time_1e18_per_ohm_m_s": {"300 K": [0.032, 0.32, 3.2, 29], "600 K": [0.032, 0.32, 3.1, 28], "900 K": [0.03, 0.3, 2.9, 26]}, "conductivity_over_relaxation_time_by_axis_1e18_per_ohm_m_s": {"a": {"300 K": [0.028, 0.28, 2.8, 24], "600 K": [0.027, 0.27, 2.6, 22], "900 K": [0.025, 0.25, 2.4, 21]}, "c": {"300 K": [0.042, 0.42, 4.2, 40], "600 K": [0.041, 0.41, 4.1, 39], "900 K": [0.04, 0.4, 4.0, 37]}}, "fermi_level_above_the_conduction_band_bottom_eV": {"300 K": [-0.1, -0.04, 0.04, 0.23], "600 K": [-0.25, -0.13, 0.0, 0.22], "900 K": [-0.43, -0.25, -0.06, 0.2]}, "conductivity_mass_in_electron_masses": {"300 K": [0.87, 0.87, 0.87, 0.96], "600 K": [0.89, 0.89, 0.9, 1.0], "900 K": [0.95, 0.95, 0.96, 1.1]}, "seebeck_mass_in_electron_masses": {"300 K": [1.5, 1.5, 1.5, 1.5], "600 K": [1.5, 1.5, 1.5, 1.4], "900 K": [1.4, 1.4, 1.4, 1.3]}, "highest_power_factor_over_relaxation_time_1e10_W_per_m_K2_s": {"300 K": 8.7, "600 K": 22, "900 K": 34}, "doping_at_that_power_factor_per_cm3": {"300 K": 1e+20, "600 K": 3e+20, "900 K": 5e+20}, "seebeck_coefficient_at_that_power_factor_microvolt_per_K": {"300 K": -136, "600 K": -147, "900 K": -162}, "gap_of_these_bands_eV": 3.03}, "ground_state": {"method": "r²SCAN", "program": "dft", "energy_above_hull_meV_per_atom": 3, "magnetic_order": "none"}, "notes_on_the_results": {"notes": ["The bands are r²SCAN's, corrected by a fit to HSE06's own levels at 48 k-points. Near the edges the fit misses a point that is left out of it by about 6 meV, on average.", "The bands have a gap of 3.03 eV, against a gap of 2.42 eV in r²SCAN with spin–orbit coupling.", "Within 0.3 eV of their bottom, the conduction bands have minima at M (one valley, shared by 2 bands). Valleys with a barrier of under 15 meV between them count as one. Where two bands cross, the interpolation can make the crossing look like a valley.", "The sums count the calculated bands' states within 1.2 eV of the band edges, with BoltzTraP2's limit on the Fermi function's argument (fd._FD_XMAX) set to 60. For the second set, our script finds the mean squared velocity at each energy in bins of 0.005 meV, on up to eight randomly shifted k-meshes.", "BoltzTraP2 interpolated the bands from 202 k-points that symmetry leaves distinct, and misses further points near the edges by about 1 meV. The crystal's lattice planes lie up to 8.1 Å apart, so each k-point near a band edge was put on a line of 16 across the zone, at right angles to those planes. As a check, the sums were repeated with lines of half as many, with other random shifts. That changes the given tables of Seebeck coefficients and conductivities by 2% or less, with a coefficient's size taken as at least 86 μV/K and at most 500."]}, "run_times": {"this_property": ["r²SCAN+SOC single point with band energies, 5 runs (18 atoms, 24 k-points): from 18 s (bands at 5 k-points) to 7.3 min (bands at 138 k-points) on 16 vCPUs, summing to 14 min.", "Gaussian-process model of a hybrid's correction to the bands, 3 runs: 1 to 2 s each on 4 vCPUs (AMD EPYC), summing to 4 s.", "HSE06+SOC single point with band energies, 2 runs (18 atoms, 8 k-points, light settings): 12 min (bands at 19 k-points) and 23 min (bands at 24 k-points) on 16 vCPUs.", "BoltzTraP2, band interpolation and Boltzmann transport, 2 runs (18 atoms, 10 bands): 8 s (202 irreducible k-points) and 8 s (102 irreducible k-points) on 4 vCPUs (Intel Xeon).", "BoltzTraP2, band interpolation and search for valleys (18 atoms, 10 bands, 70 irreducible k-points): 2 s on 4 vCPUs (Intel Xeon).", "Together these used 13 vCPU-hours."]}}